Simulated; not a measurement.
{"formula": "MnInCr4S8", "space_group": "F-43m", "property": "surface energy and work function", "of": {"face": "(1 1 0)", "termination": "half a plane of S, with Cr at 0.10 Å, half a plane of S at 0.36 Å and MnInCr2S4 at 1.96 Å beneath it as cut"}, "method": {"name": "r²SCAN on a slab", "program": "dft", "known_error": "In our r²SCAN tests on four faces of Fe and Ni, work functions were 0.25 to 1.0 eV too low, and Fe's mean surface energy matched measurement; other magnets' are untested."}, "notes": ["The slab was started in the crystal's magnetic order, and no other was tried at the face.", "The surface stress is rough: in our test on one face of a metal, it went from 0.8 to 1.9 N/m with the mesh and the thickness.", "The moments are sizes, for each element's outermost atoms, however deep those lie. Each is within a sphere whose radius is about 0.4 of its atom's shortest bond, so a change in that bond at the face changes the value by that alone.", "The cut isn't flat, but goes round some atoms.", "The cut breaks 10.9 Cr–S (2.41 Å) and 2.7 In–S (2.47 Å) bonds per nm², for the two new faces together.", "The slab is bare and stoichiometric. A learned potential (PET-OMat) chose its cut and starting positions, from which r²SCAN relaxed it. A reconstruction may have been missed, and no other thickness was tried.", "The remaining notes are on the crystal's structure and ground state.", "Without a U, r²SCAN can turn an insulating sulfide or selenide with moments into a metal, as r²SCAN did GaV₄S₈ in our tests, though most such metals had no gap in HSE06 either.", "r²SCAN can give a metal moments that are too large, or that the real one lacks, and can choose the wrong order."], "values": {"surface_energy_J_per_m2": 0.89, "work_function_eV": 5.57, "tensile_surface_stress_averaged_over_directions_N_per_m": 0.9, "outer_atoms_move_out_from_slab_middle_A": {"S": -0.11}, "moment_within_spheres_of_topmost_atoms_μB": {"Cr": 2.49, "Mn": 4.15}, "their_moment_within_spheres_in_the_crystal_μB": {"Cr": 2.86, "Mn": 4.08}}, "structure": {"cell": {"a": 10.21}, "sites": [["Mn", "4a", 0, 0, 0], ["In", "4c", 0.25, 0.25, 0.25], ["Cr", "16e", 0.6283, 0.6283, 0.6283], ["S", "16e", 0.3897, 0.3897, 0.3897], ["S", "16e", 0.8645, 0.8645, 0.8645]], "relaxed_in": "r²SCAN", "starting_structure": "a guess, made by putting other elements into another crystal's structure, and relaxing or resizing it with learned potentials", "slab": {"atoms": 42, "thickness_A": 10.8, "surface_cell": {"a": 7.22, "b": 10.21, "gamma": 90.0}}}, "ground_state": {"method": "r²SCAN", "program": "dft", "energy_above_hull_meV_per_atom": 11, "magnetic_order": "ferrimagnetic"}, "notes_on_the_results": {"notes": ["The remaining notes are on the crystal's structure and ground state.", "The ground state's Fermi level lies about 0.8 eV above a gap of about 0.7 eV, with 1 electron between them for every 14 atoms."]}, "run_times": {"this_property": ["The learned potential PET-OMat, first guess at the structure, which DFT may not use (14 atoms): 10 s on 4 vCPUs (AMD EPYC).", "The learned potential PET-OMat, screening and relaxations of candidate slabs, 3 runs (at most 96 atoms): from 2.5 min (1 face) to 4.2 min (7 faces) on 16 vCPUs (AMD EPYC), summing to 9.3 min.", "r²SCAN relaxation in a fixed cell, 5 runs (spin-polarised, cell with vacuum): from 38 s (28 atoms, 25 k-points, 5 steps) to 4.5 min (42 atoms, 20 k-points, 6 steps) on 16 vCPUs (AMD EPYC), summing to 11 min.", "r²SCAN single point, 10 runs (spin-polarised): from 45 s (28 atoms, 64 k-points, cell with vacuum) to 4.9 min (28 atoms, 440 k-points) on 16 vCPUs, summing to 23 min.", "r²SCAN single point with band energies (56 atoms, 32 k-points, bands at 14 k-points, spin-polarised, cell with vacuum): 4.0 min on 16 vCPUs (AMD EPYC).", "Together these used 12 vCPU-hours.", "These runs were for 5 cuts of its faces together."]}}